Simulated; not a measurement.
{"formula": "Sr3Cr2TiO9", "space_group": "C2", "property": "dielectric response", "method": {"name": "r²SCAN+U (U = 1 eV on Cr and 1.4 eV on Ti) finite displacements for the vibrations and the Born charges, by forces and Berry phases, and PBEsol+U (U = 2.8 eV on Cr) perturbation theory for the electronic permittivity, at 0 K, in its magnetic order", "program": "dft", "known_error": "In our tests on magnetic insulators, nearly all with a U, PBEsol's electronic permittivity on its own structures was typically 17% above the measured one (17 crystals, whose mean errors ran from 5 to 40%), and in CrN, where it stood in as it does here, both permittivities were about 35% above those of one measured film."}, "notes": ["The indices and the reflectance, at normal incidence, hold well below the gap and above the vibrations, and the polarisability is by Clausius and Mossotti's relation. A single permittivity is a mean over directions, and the single index and the reflectance follow from the mean electronic permittivity. The principal indices are listed lowest first, and the birefringence is their spread.", "Tensors have x along a and y in the plane of a and b, and a Born tensor is that of the atom at its site's listed position, with a row for each direction of the field. An element's sites are numbered in the structure's order.", "The listed frequencies are harmonic, at Γ and transverse, with each degenerate set given once. Stability away from Γ wasn't calculated.", "The static permittivity is for a cell that keeps its shape, so it leaves out any part from a piezoelectric strain.", "The remaining notes are on the crystal's structure and ground state.", "The crystal's structure is within 0.1 Å of space group C2/m.", "r²SCAN+U can choose the wrong magnetic order, or give one to a crystal that really has none.", "With a U, an order of the d orbitals can distort a crystal far more than it really does."], "caution": "Some of these results are doubtful; see the notes after them.", "values": {"static_permittivity": 74.6, "electronic_permittivity": 9.84, "ionic_permittivity": 64.7, "refractive_index": 3.14, "principal_refractive_indices": [2.842, 2.845, 3.653], "birefringence": 0.811, "reflectance_below_the_gap": 0.267, "electronic_polarisability_Å3_per_formula_unit": 30.5, "static_permittivity_tensor": [[100, 0, 22.5], [0, 55.4, 0], [22.5, 0, 68.1]], "electronic_permittivity_tensor": [[11.0, 0, 2.6], [0, 8.1, 0], [2.6, 0, 10.5]], "born_charges_e": [{"site": "Sr1", "mean": 2.5, "tensor": [[2.67, 0, -0.29], [0, 2.54, 0], [0.09, 0, 2.29]]}, {"site": "Sr2", "mean": 2.55, "tensor": [[2.48, 0.08, 0.15], [0.05, 2.51, 0.27], [-0.03, -0.16, 2.66]]}, {"site": "Cr", "mean": 6.43, "tensor": [[7.05, -0.39, 0.02], [-0.59, 6.1, 0.76], [0.62, 0.96, 6.13]]}, {"site": "Ti", "mean": 7.81, "tensor": [[7.87, 0, 1.28], [0, 7.26, 0], [0.49, 0, 8.31]]}, {"site": "O1", "mean": -2.75, "tensor": [[-3.75, 0, -1.15], [0, -1.77, 0], [-1.58, 0, -2.72]]}, {"site": "O2", "mean": -2.92, "tensor": [[-2.26, -0.83, 0.57], [-0.99, -3.45, 1.48], [0.78, 1.47, -3.04]]}, {"site": "O3", "mean": -3.31, "tensor": [[-2.61, 0.76, 0.32], [1.15, -3.74, -1.52], [0.89, -1.92, -3.57]]}, {"site": "O4", "mean": -3.54, "tensor": [[-5.17, -0.09, -2.37], [-0.17, -1.9, -0.04], [-2.28, 0.03, -3.55]]}, {"site": "O5", "mean": -3.0, "tensor": [[-2.88, 1.81, 1.38], [1.18, -3.54, -1.57], [0.52, -1.12, -2.57]]}], "infrared_active_frequencies_cm-1": [123, 127, 129, 131, 133, 135, 138, 156, 161, 164, 165, 166, 169, 171, 177, 217, 249, 250, 295, 306, 306, 344, 364, 366, 371, 382, 382, 411, 427, 436, 443, 478, 478, 506, 509, 542, 542, 554, 571, 581, 729, 815], "permittivity_that_each_adds": [1.63, 1.25, 2.23, 0.08, 0.7, 0.0, 15.4, 2.83, 3.1, 3.12, 1.22, 0.72, 0.25, 0.02, 0.1, 12.1, 7.41, 8.59, 0.39, 0.38, 0.62, 0.01, 0.1, 0.02, 0.18, 0.04, 0.16, 0.03, 0.02, 0.0, 0.0, 0.0, 0.02, 0.04, 0.01, 0.47, 0.62, 0.68, 0.11, 0.0, 0.07, 0.0], "other_optical_frequencies_cm-1": [], "highest_polar_longitudinal_frequency_cm-1": 815}, "structure": {"cell": {"a": 9.383, "b": 5.472, "c": 6.668, "beta": 90.81}, "sites": [["Sr", "2a", 0, 0, 0], ["Sr", "4c", 0.1675, 0.4999, 0.6682], ["Cr", "4c", 0.1659, 0.4982, 0.1635], ["Ti", "2b", 0, 0.0029, 0.5], ["O", "2a", 0, 0.5048, 0], ["O", "4c", 0.0819, 0.2468, 0.3309], ["O", "4c", 0.0834, 0.7431, 0.3303], ["O", "4c", 0.1717, 0.9982, 0.6692], ["O", "4c", 0.248, 0.2582, 0.0018]], "relaxed_in": "r²SCAN+U (U = 1 eV on Cr and 1.4 eV on Ti)", "starting_structure": "a calculated one from the Alexandria database"}, "ground_state": {"method": "r²SCAN+U", "program": "dft", "energy_above_hull_meV_per_atom": 17, "magnetic_order": "antiferromagnetic"}, "notes_on_the_results": {"notes": ["Perturbation theory here doesn't take r²SCAN with spin, so the electronic permittivity is PBEsol+U's, on the same structure. HSE06 gave no electronic permittivity. The response to a field didn't converge with the k-points of our usual mesh, and no finer one was run. So PBEsol stood in for HSE06, with a U of 2.8 eV on Cr. In our tests PBEsol+U's value was 8 to 34% above HSE06's in seven magnets, and 81% in one with a narrow gap, so it doesn't compare well with another crystal's in HSE06.", "Of the 64.7 that the ions add to the mean permittivity, 15.4 comes from the vibration at 138 cm⁻¹ (kinetic energy 69% O and 25% Sr), 12.1 from that at 217 cm⁻¹ (45% O, 28% Ti and 23% Cr) and 8.59 from that at 250 cm⁻¹ (43% O, 31% Ti and 22% Cr). The lowest vibration that adds 0.1 or more is at 123 cm⁻¹ (92% Sr), and adds 1.63. The polar vibrations' mean frequency, weighted by what each adds and taken over inverse squares, is 173 cm⁻¹.", "The lowest optical vibration's kinetic energy is 92% Sr, and the highest one's 96% O.", "With so narrow a gap the electronic permittivity can be far off.", "For comparison, the crystal was relaxed again and calculated wholly in PBEsol, with a U of 2.8 eV on Cr. Its volume there is 1.4% smaller. Its gap on the k-mesh is then 0.54 eV. That gives a mean electronic permittivity of 10.02 and a static one of 61.8, with the lowest vibration at 119 cm⁻¹. That relaxation, and any run in PBEsol with phonons or Berry phases, count in this record's times, but not in its values.", "A separate calculation in HSE06, on the structure that is given, and free to go on to a finer k-mesh, gave a mean electronic permittivity of 6.02. HSE06 was usually the nearer to measurement in our tests on magnets, so this record's electronic permittivity and indices may be too high by more than its known error says. But with so narrow a gap HSE06's can be far off too.", "The remaining notes are on the crystal's structure and ground state.", "The crystal's relaxation began in space group P-3m1 with 15 atoms in the primitive cell, and didn't keep that symmetry.", "In our tests on oxides of tetravalent or pentavalent Cr, so narrow a gap in r²SCAN with a U was typically a quarter of HSE06's. So it may be several times too narrow, though the only one that we could set against measurement was too wide."]}, "run_times": {"this_property": ["r²SCAN+U finite-difference Γ-point phonons with their ground state (30 atoms, 135 k-points, spin-polarised): 1.7 h on 16 vCPUs (Intel Xeon).", "r²SCAN+U single point with Berry-phase polarisation, 46 runs (30 atoms, 7×7×7 k-mesh, spin-polarised): 2.3 to 13 min each on 16 vCPUs, summing to 5.0 h.", "HSE06 single point (30 atoms, 24 k-points, spin-polarised): 21 min on 16 vCPUs (Intel Xeon).", "HSE06 DFPT permittivity and Born charges with their ground state (30 atoms, 24 k-points, spin-polarised): 1.8 h on 32 vCPUs (Intel Xeon).", "PBEsol+U single point, 2 runs (30 atoms, 36 k-points, spin-polarised): 45 to 50 s each on 4 vCPUs (AMD EPYC).", "PBEsol+U single point, 2 runs (30 atoms, spin-polarised): 54 s (192 k-points) and 62 s (135 k-points) on 16 vCPUs.", "PBEsol+U search for the lowest filling of the orbitals (30 atoms, 12 k-points, spin-polarised, light settings): 3.2 min on 4 vCPUs (AMD EPYC).", "PBEsol+U single point with band energies, 6 runs (30 atoms, 135 k-points, spin-polarised): from 49 s (bands at 15 k-points) to 2.5 min (bands at 53 k-points) on 16 vCPUs, summing to 8.9 min.", "PBEsol+U DFPT permittivity and Born charges with their ground state (30 atoms, 135 k-points, further k-points of its own for the field's response, spin-polarised): 5.9 min on 16 vCPUs (AMD EPYC).", "PBEsol+U relaxation, 2 runs (30 atoms, spin-polarised): 62 s (135 k-points, 2 steps) and 65 s (60 k-points, 9 steps) on 16 vCPUs (AMD EPYC).", "PBEsol+U DFPT Γ-point phonons, permittivity and Born charges with their ground state (30 atoms, 135 k-points, further k-points of its own for the field's response, spin-polarised): 48 min on 16 vCPUs (Intel Xeon).", "Together these used 188 vCPU-hours."]}}